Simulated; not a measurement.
{"material": "amorphous SiO₂/largely crystalline HfO₂ with an oxide layer of 75% Sr and 25% Nd", "family": "dipole layers between amorphous silica and largely crystalline hafnia", "design": {"dopant": "Nd", "codopant": "Sr", "share": 75}, "added_cations_1e14_per_cm2": {"Nd": 1.81, "Sr": 5.44}, "method": "Learned potentials made this structure. NEP89 quenched the two films, and PET-MAD relaxed them, and then, with every mass set to 25 u, melted the middle of the stack at 5000 K, held it at 3200 K for 4.5 ps, cooled it to 1400 K in 9 ps and then to 100 K, and relaxed it. r²SCAN in our DFT code at 500 eV (PAW, Γ point, dipole correction) then relaxed it for up to 12 steps, towards 0.12 eV/Å. Atoms tagged 0 stayed where the potentials put them, and those tagged 2 moved as one body. The undoped stacks' and crystalline oxides' values were calculated beforehand in our DFT code, with the same PAW files. A threshold shift is the vacuum step of a blank, which is the same stack with a layer of HfO₂, less this stack's. The learned potential is poor for open 4f shells, so it melted La in place of Nd, and only the DFT relaxation tells the two apart. There Nd is trivalent, with its 4f electrons held in the core, so their levels are left out of the gap.", "check_against_measurements": "This method missed its check: for six elements, differences between mean shifts were 0.32 V off, where 0.25 was allowed and predicting no change gives 0.44. That supports a large change's direction, and not its size. The other quantities are unchecked. No measured shift was compared for Nd. Measured with Sr alone, in other stacks: the most negative of five caps of unknown dose (Kirsch et al., Applied Physics Letters, 2008), whose shifts were 0.25 to 0.6 V in size (Sivasubramani et al., VLSI Symposium 2007).", "limits": "There is no silicon channel, gate metal or fixed charge, and the layer was put at the interface by hand. The potentials have no explicit long-range electrostatics. PET-MAD's energies favour large dipoles more than r²SCAN's do, so it probably exaggerates differences between layers. The slab's free faces can set its gap. The melt's height is fixed by an assumed volume for each oxide, which the added thickness mostly repeats.", "note": "This is one small glass. Its step scatters from glass to glass by 0.6 to 1.2 V, depending on the layer, so only the mean of many is a prediction. A state's shares are as our DFT code divides it among the atoms, and another division would give other shares.", "caution": "Some of these results are doubtful; see the notes after them.", "zero_of_the_shifts": "The blank only adds HfO₂ to HfO₂, which should shift nothing, yet its vacuum step lies 0.26 ± 0.05 V from that of the stack with no layer, for an unknown cause. So the zero of these shifts is unsure by about that much, and those from the blank were mostly more negative than the measured ones.", "threshold_shift_of_all_cells_V": {"mean": -0.955, "standard_error": 0.083, "cells": 128, "mean_from_the_stack_with_no_layer": -0.69}, "r2SCAN": {"vacuum_step_hafnia_less_silica_eV": -1.388, "slab_gap_eV": 3.542, "highest_filled_state_shares": {"Si": 0.01, "O": 0.92, "Hf": 0.01, "Sr": 0.04, "Nd": 0.03}, "lowest_empty_state_shares": {"Si": 0.0, "O": 0.38, "Hf": 0.62, "Sr": 0.0, "Nd": 0.0}, "threshold_shift_V": -0.156, "largest_force_left_eV_per_angstrom": 0.092, "dopants": {"Nd": {"effective_coordination_number": 4.85, "oxygen_bond_angstrom": 2.35, "share_of_its_oxygens_on_Si": 0.33, "share_of_its_oxygens_on_Hf": 0.58}, "Sr": {"effective_coordination_number": 4.76, "oxygen_bond_angstrom": 2.517, "share_of_its_oxygens_on_Si": 0.43, "share_of_its_oxygens_on_Hf": 0.57}}, "Si_O_Si_bridges": 43, "oxygens_on_one_Si": 10, "O_O_bonds": 0}, "structure_from_the_learned_potentials": {"cell_angstrom": [10.5, 10.5, 29.0], "elements": "Si O Si Si Si O O O O Si O O Si O O O O O Si O O Si O O Si Si O Si O Si O O O O Si O O Si O Si O O O Si Si O Si Si Si O Si O O O Si O O O O O O O O Si O O O O O Si O O Hf O Hf O O O O O O Hf O O O Hf Hf O Hf O O Hf Hf Hf O O Hf O Hf O O Hf Hf Hf O Hf O O O Hf O O Hf Hf Hf O O O O O O Hf O O Hf O O O O O O O O O O Hf O O Hf Hf O O O O Sr Sr Sr O O O Sr O Sr O O O O O Nd Nd Sr", "tags": "00001001110001000001110011011001110110111000011011000011100110111100100022121212221221212222211121112112212222112212212112211122222111111211111111111111111111111", "positions_angstrom": [[8.664, 9.329, 6.137], [10.185, 8.838, 6.076], [7.684, 6.596, 5.99], [7.259, 2.282, 8.416], [8.931, 8.492, 11.055], [2.057, 10.131, 6.058], [5.978, 1.662, 7.622], [2.741, 5.229, 10.741], [4.629, 7.101, 14.995], [2.761, 2.363, 9.025], [9.453, 3.037, 5.143], [3.985, 9.291, 7.533], [4.941, 5.082, 6.163], [10.498, 0.106, 9.416], [10.035, 4.465, 7.392], [1.264, 8.725, 8.121], [8.048, 9.364, 7.657], [1.68, 3.224, 8.189], [7.469, 8.053, 8.456], [3.964, 9.894, 12.723], [3.566, 7.261, 9.209], [3.624, 9.143, 11.4], [6.226, 5.941, 5.647], [8.746, 0.332, 5.526], [5.251, 4.364, 9.098], [3.836, 6.356, 10.516], [8.416, 2.32, 7.3], [9.303, 0.794, 10.302], [4.142, 3.195, 9.273], [5.539, 1.998, 6.076], [4.389, 0.881, 5.806], [10.349, 8.474, 14.318], [10.332, 8.198, 10.316], [7.961, 1.366, 9.583], [3.386, 0.126, 6.847], [2.135, 1.974, 10.469], [0.388, 5.004, 9.803], [2.026, 5.938, 6.01], [8.832, 10.113, 11.362], [4.278, 7.955, 16.301], [6.731, 3.681, 9.056], [6.88, 1.986, 5.153], [7.811, 8.13, 5.388], [4.512, 8.522, 8.834], [0.859, 4.606, 8.306], [10.016, 1.967, 11.144], [1.052, 2.239, 11.669], [1.22, 8.806, 6.5], [1.174, 5.221, 11.223], [5.213, 5.456, 10.348], [9.922, 4.499, 5.763], [8.8, 5.603, 5.368], [1.813, 5.718, 7.611], [5.887, 7.891, 8.316], [8.817, 8.036, 14.014], [1.085, 3.828, 12.079], [7.823, 9.256, 14.432], [4.932, 5.23, 7.767], [3.539, 5.602, 5.545], [2.137, 9.325, 10.663], [1.324, 1.502, 13.039], [0.9, 5.006, 5.247], [4.677, 9.43, 10.161], [0.882, 9.222, 9.614], [7.778, 8.056, 10.018], [0.898, 6.448, 12.155], [4.967, 3.49, 5.852], [1.839, 7.519, 5.757], [3.88, 7.449, 11.745], [8.409, 1.913, 5.729], [7.998, 6.759, 7.604], [3.024, 1.074, 8.091], [6.227, 5.252, 22.331], [7.338, 3.502, 22.041], [1.888, 8.675, 18.295], [10.06, 10.5, 21.843], [8.539, 1.079, 19.209], [7.669, 1.753, 23.855], [6.128, 5.498, 20.095], [4.86, 1.749, 23.807], [10.059, 3.495, 21.839], [3.562, 10.499, 23.43], [10.404, 1.984, 16.29], [2.09, 10.498, 22.038], [7.34, 0.004, 22.041], [1.344, 1.771, 17.568], [0.975, 1.749, 22.32], [2.68, 1.32, 16.212], [0.977, 8.749, 22.323], [2.418, 8.75, 23.852], [2.418, 1.752, 23.846], [8.814, 3.499, 23.428], [0.977, 5.248, 22.321], [10.161, 3.719, 19.72], [3.43, 4.724, 16.968], [0.568, 6.877, 18.079], [6.228, 8.753, 22.329], [5.127, 7.364, 17.634], [9.697, 7.079, 19.628], [8.883, 3.72, 18.137], [4.811, 0.002, 21.847], [4.84, 7.033, 19.702], [2.223, 5.423, 18.411], [8.814, 0.002, 23.43], [7.671, 5.25, 23.857], [5.143, 4.053, 16.172], [10.112, 1.75, 23.799], [4.861, 5.251, 23.805], [2.089, 6.999, 22.039], [6.224, 1.752, 22.33], [5.975, 8.665, 20.176], [3.657, 4.945, 19.708], [3.563, 6.998, 23.431], [3.56, 3.499, 23.43], [10.088, 10.47, 19.754], [10.057, 6.998, 21.839], [4.861, 8.749, 23.802], [2.653, 7.94, 16.524], [2.418, 5.249, 23.851], [0.647, 10.357, 18.028], [6.025, 1.674, 20.26], [8.817, 7.0, 23.431], [7.671, 8.756, 23.856], [0.585, 1.817, 20.037], [4.639, 3.188, 19.697], [1.242, 5.413, 14.978], [4.81, 7.0, 21.846], [10.112, 5.248, 23.796], [4.81, 3.5, 21.847], [2.09, 3.501, 22.034], [10.113, 8.745, 23.799], [6.992, 4.824, 16.42], [0.713, 8.698, 20.13], [3.424, 9.837, 18.439], [3.467, 2.036, 18.64], [4.33, 0.653, 17.229], [0.852, 5.298, 20.18], [7.339, 7.003, 22.046], [6.916, 10.448, 19.659], [7.4, 5.024, 18.525], [4.74, 4.251, 14.281], [8.646, 8.986, 19.598], [5.924, 3.55, 18.275], [1.046, 3.754, 18.149], [9.721, 5.346, 16.169], [9.944, 0.526, 14.221], [7.238, 8.334, 16.676], [6.371, 0.096, 17.807], [8.268, 6.735, 14.792], [8.808, 5.278, 20.083], [6.103, 6.078, 13.508], [8.582, 7.693, 12.4], [2.337, 3.346, 14.434], [8.35, 6.743, 18.055], [2.918, 7.255, 19.273], [4.799, 9.496, 16.005], [5.356, 2.039, 16.077], [7.87, 1.546, 14.738], [7.848, 1.984, 16.799], [1.903, 7.216, 14.077], [5.892, 0.284, 14.029]]}, "structure_after_r2SCAN": {"cell_angstrom": [10.5, 10.5, 29.0], "elements": "Si O Si Si Si O O O O Si O O Si O O O O O Si O O Si O O Si Si O Si O Si O O O O Si O O Si O Si O O O Si Si O Si Si Si O Si O O O Si O O O O O O O O Si O O O O O Si O O Hf O Hf O O O O O O Hf O O O Hf Hf O Hf O O Hf Hf Hf O O Hf O Hf O O Hf Hf Hf O Hf O O O Hf O O Hf Hf Hf O O O O O O Hf O O Hf O O O O O O O O O O Hf O O Hf Hf O O O O Sr Sr Sr O O O Sr O Sr O O O O O Nd Nd Sr", "tags": "00001001110001000001110011011001110110111000011011000011100110111100100022121212221221212222211121112112212222112212212112211122222111111211111111111111111111111", "positions_angstrom": [[8.664, 9.329, 6.137], [10.185, 8.838, 6.076], [7.684, 6.596, 5.99], [7.259, 2.282, 8.416], [8.912, 8.52, 11.06], [2.057, 10.131, 6.058], [5.978, 1.662, 7.622], [2.697, 5.246, 10.719], [4.181, 6.858, 14.863], [2.752, 2.355, 9.031], [9.453, 3.037, 5.143], [3.985, 9.291, 7.533], [4.941, 5.082, 6.163], [10.461, 0.097, 9.37], [10.035, 4.465, 7.392], [1.264, 8.725, 8.121], [8.048, 9.364, 7.657], [1.68, 3.224, 8.189], [7.469, 8.053, 8.456], [3.883, 9.945, 12.678], [3.559, 7.257, 9.18], [3.573, 9.141, 11.384], [6.226, 5.941, 5.647], [8.746, 0.332, 5.526], [5.235, 4.36, 9.1], [3.798, 6.366, 10.5], [8.416, 2.32, 7.3], [9.278, 0.799, 10.254], [4.134, 3.184, 9.278], [5.539, 1.998, 6.076], [4.389, 0.881, 5.806], [10.16, 8.321, 14.444], [10.308, 8.204, 10.318], [7.903, 1.326, 9.569], [3.386, 0.126, 6.847], [2.117, 1.945, 10.464], [0.355, 4.986, 9.791], [2.026, 5.938, 6.01], [8.843, 10.147, 11.356], [3.964, 7.706, 16.204], [6.721, 3.678, 9.062], [6.88, 1.986, 5.153], [7.811, 8.13, 5.388], [4.512, 8.522, 8.834], [0.859, 4.606, 8.306], [9.968, 2.05, 10.988], [0.979, 2.213, 11.614], [1.22, 8.806, 6.5], [1.138, 5.193, 11.209], [5.17, 5.446, 10.352], [9.922, 4.499, 5.763], [8.8, 5.603, 5.368], [1.813, 5.718, 7.611], [5.887, 7.891, 8.316], [8.621, 8.001, 14.037], [1.072, 3.792, 12.051], [7.693, 9.265, 14.479], [4.932, 5.23, 7.767], [3.539, 5.602, 5.545], [2.103, 9.337, 10.632], [1.103, 1.421, 12.974], [0.9, 5.006, 5.247], [4.651, 9.426, 10.161], [0.852, 9.223, 9.601], [7.766, 8.091, 10.015], [0.803, 6.402, 12.139], [4.967, 3.49, 5.852], [1.839, 7.519, 5.757], [3.828, 7.461, 11.72], [8.409, 1.913, 5.729], [7.998, 6.759, 7.604], [3.024, 1.074, 8.091], [5.829, 5.024, 22.208], [6.941, 3.274, 21.918], [1.548, 8.458, 18.209], [9.662, 10.271, 21.72], [8.178, 0.888, 19.13], [7.272, 1.525, 23.732], [5.745, 5.239, 19.977], [4.463, 1.521, 23.684], [9.661, 3.267, 21.716], [3.165, 10.271, 23.307], [10.009, 1.712, 16.364], [1.693, 10.27, 21.915], [6.943, -0.224, 21.918], [1.018, 1.517, 17.547], [0.578, 1.521, 22.197], [2.31, 1.069, 16.134], [0.579, 8.521, 22.2], [2.021, 8.522, 23.73], [2.02, 1.524, 23.723], [8.417, 3.271, 23.305], [0.579, 5.02, 22.198], [9.786, 3.494, 19.585], [3.091, 4.455, 16.838], [0.222, 6.66, 17.96], [5.83, 8.525, 22.206], [4.809, 7.096, 17.52], [9.355, 6.848, 19.507], [8.518, 3.544, 17.985], [4.413, -0.226, 21.724], [4.463, 6.795, 19.593], [1.857, 5.197, 18.258], [8.416, -0.227, 23.307], [7.274, 5.022, 23.734], [4.824, 3.8, 16.078], [9.715, 1.522, 23.676], [4.464, 5.022, 23.683], [1.691, 6.771, 21.916], [5.827, 1.524, 22.207], [5.599, 8.443, 20.051], [3.294, 4.72, 19.549], [3.166, 6.77, 23.308], [3.163, 3.271, 23.307], [9.712, 10.243, 19.635], [9.66, 6.77, 21.716], [4.463, 8.521, 23.68], [2.342, 7.72, 16.466], [2.02, 5.021, 23.729], [0.294, 10.103, 17.938], [5.656, 1.452, 20.147], [8.419, 6.771, 23.308], [7.273, 8.527, 23.734], [0.235, 1.586, 19.909], [4.329, 2.989, 19.558], [0.888, 5.219, 14.999], [4.412, 6.772, 21.723], [9.715, 5.019, 23.673], [4.412, 3.271, 21.724], [1.692, 3.273, 21.912], [9.715, 8.516, 23.676], [6.613, 4.691, 16.27], [0.337, 8.465, 20.025], [3.078, 9.628, 18.349], [3.183, 1.814, 18.519], [3.987, 0.402, 17.083], [0.459, 5.085, 20.052], [6.941, 6.775, 21.923], [6.551, 10.231, 19.553], [7.041, 4.847, 18.406], [4.438, 3.99, 14.196], [8.272, 8.777, 19.451], [5.649, 3.294, 18.134], [0.715, 3.516, 18.067], [9.308, 5.174, 16.024], [9.706, 0.476, 14.22], [6.938, 8.223, 16.639], [6.061, -0.071, 17.69], [7.941, 6.697, 14.712], [8.428, 5.051, 19.96], [5.844, 5.812, 13.544], [8.53, 7.754, 12.404], [2.043, 3.2, 14.458], [8.009, 6.548, 17.942], [2.556, 7.025, 19.176], [4.511, 9.235, 15.926], [5.054, 1.788, 15.97], [7.663, 1.623, 14.644], [7.513, 1.811, 16.78], [1.613, 7.04, 14.152], [5.748, 0.325, 13.939]]}, "notes_on_the_results": {"known_limit": "Where our DFT code holds a lanthanide's 4f shell in the core, it uses pslibrary's PAW files with an added f projector. That projector was set by agreement with VASP, so a repeat in VASP isn't wholly independent. "}, "run_times": ["melt and quench of 2 cells with the learned potential PET-MAD, 64 runs (161 atoms): 1,930 to 5,712 s each on 4 vCPUs (AMD EPYC, Intel Xeon).", "r²SCAN relaxation in our DFT code, 128 runs (161 atoms): 146 to 1,354 s each on 16 vCPUs (AMD EPYC, Intel Xeon).", "HSE06 single point in our DFT code, 4 runs (161 atoms): 535 to 1,103 s each on 16 vCPUs (AMD EPYC, Intel Xeon)."]}